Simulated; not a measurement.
{"formula": "Y3PdPt2Sn3", "space_group": "P-62m", "property": "relaxed structure and formation energy", "method": {"name": "r²SCAN", "program": "our DFT code", "known_error": "On alloys and other crystals with few anions or none in our tests, it missed measured formation enthalpies by 0.05 eV per atom and volumes by 1.5% on average. Its competing phases and elements may have used any of our builds. Put on one zero, their energies agreed within 0.13 meV per atom in nine of ten, but about one magnetic run in fifty ended in another state."}, "notes": ["A learned potential took the relaxation's first steps, and DFT finished it. No distortion of lower symmetry was looked for, except any that an order of spins or orbitals brings, so the crystal may be unstable against one.", "The values with spin–orbit coupling rest on a further run, with no atom moved. All the others leave it out. In our tests on six compounds, our DFT code and VASP differed by 0.01 eV per atom on average in the coupling's effect on the formation energy.", "The hull is built from a list of measured and predicted phases of these elements, in the same method. Most of those were relaxed by a learned potential and then loosely by DFT, which in a few left the potential's cell as it was.", "In our tests the cohesive energies of 22 transition metals missed by 0.4 eV per atom on average, and a compound carries its elements' errors in proportion.", "The states at the Fermi level are averaged over about 0.1 eV.", "The formation energy is relative to hcp Y (ferromagnetic in r²SCAN, unlike the real metal; the moments lower that metal by about 40 meV per Y atom), fcc Pd (ferromagnetic in r²SCAN, unlike the real metal; the moments lower that metal by about 10 meV per Pd atom), fcc Pt and grey Sn.", "Our list of phases has no other structure of this formula, so none was compared.", "r²SCAN puts grey tin, the reference for Sn, about 0.1 eV per atom too far below white tin, the metal (against the real difference in Mehl et al., arXiv:2010.07168). So a metal's formation energy can be about 0.1 eV too high for each Sn atom, as our fit to measured intermetallics also finds, with a wide scatter. That changes its energy above the hull only where elemental Sn is a competing phase."], "structure": {"cell": {"a": 7.478, "c": 4.023}, "sites": [["Y", "3f", 0.4088, 0, 0], ["Pd", "1a", 0, 0, 0], ["Pt", "2d", "1/3", "2/3", 0.5], ["Sn", "3g", 0.743, 0, 0.5]], "relaxed_in": "r²SCAN", "before_relaxation": {"source": "a calculated one from the Open Quantum Materials Database", "space_group": "P-62m", "cell": {"a": 7.534, "c": 4.031}, "sites": [["Y", "3f", 0.4063, 0, 0], ["Pd", "1a", 0, 0, 0], ["Pt", "2d", "1/3", "2/3", 0.5], ["Sn", "3g", 0.7416, 0, 0.5]]}}, "values": {"formation_energy_eV_per_atom": -1.121, "energy_above_hull_meV_per_atom": 0, "cohesive_energy_eV_per_atom": 5.3, "band_gap_eV": 0.0, "states_at_fermi_level_per_eV_per_atom": 0.31, "unenhanced_sommerfeld_coefficient_mJ_per_K2_per_mol_of_atoms": 0.73, "density_g_per_cm3": 9.54, "volume_Å3_per_atom": 21.65, "magnetic_order": "none", "formation_energy_with_spin_orbit_eV_per_atom": -1.108, "band_gap_with_spin_orbit_eV": 0.0, "states_at_fermi_level_with_spin_orbit_per_eV_per_atom": 0.31, "dimensions_of_bonding": 3, "is_polar": false, "nearest_neighbours_Å": {"Pd–Sn": 2.78, "Pt–Sn": 2.82, "Y–Pt": 3.03}, "neighbours": {"Y": "4 Pt at 3.03 Å, 1 Pd at 3.06 Å and 6 Sn (2 at 3.21 and 4 at 3.35 Å)", "Pd": "6 Sn at 2.78 Å and 3 Y at 3.06 Å", "Pt": "3 Sn at 2.82 Å and 6 Y at 3.03 Å", "Sn": "2 Pd at 2.78 Å, 2 Pt at 2.82 Å, 6 Y (2 at 3.21 and 4 at 3.35 Å) and 2 Sn at 3.33 Å"}, "shortest_distances_of_other_pairs_Å": {"Y–Y": 3.92}, "lowest_mixture_of_other_formulas": [{"formula": "YPtSn", "space_group": "P-62m", "share_of_atoms": 0.667, "formation_energy_eV_per_atom": -1.183, "structure_is_by_analogy": true}, {"formula": "YPdSn", "space_group": "Pnma", "share_of_atoms": 0.333, "formation_energy_eV_per_atom": -0.989, "structure_is_from": "the Materials Project"}], "energy_above_that_mixture_meV_per_atom": -3}, "notes_on_the_results": {"notes": ["The relaxed crystal is itself among the listed phases, one from OQMD.", "No lower state came from starting with parallel spins."]}, "run_times": {"relaxation_and_ground_state": ["The learned potential PET-MAD, first guess at the structure, which DFT may not use (9 atoms): 15 s on 4 vCPUs (Intel Xeon).", "Our DFT code, r²SCAN single point, 5 runs (9 atoms): from 12 s (225 k-points, light settings) to 25 s (588 k-points) on 4 vCPUs (AMD EPYC), summing to 93 s.", "Our DFT code, r²SCAN relaxation (9 atoms, 250 k-points, 4 steps): 23 s on 4 vCPUs (AMD EPYC).", "Our DFT code, r²SCAN relaxation (9 atoms, 588 k-points, 5 steps): 18 s on 16 vCPUs (AMD EPYC).", "Our DFT code, r²SCAN single point with band energies (9 atoms, 270 k-points, bands at 120 k-points): 13 s on 16 vCPUs (AMD EPYC).", "Our DFT code, r²SCAN single point with density of states (9 atoms, 112 k-points, 896-point k-mesh for the density of states): 24 s on 4 vCPUs (AMD EPYC).", "Our DFT code, r²SCAN+SOC single point with density of states (9 atoms, 112 k-points, 896-point k-mesh for the density of states): 31 s on 16 vCPUs (AMD EPYC).", "Together these used 27 vCPU-minutes."]}}